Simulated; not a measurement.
{"series": "Ions by the loss of Me from SiMeX, in the gas", "what_changes": "the ligand X", "about": "These values are gathered from the members' own records, and the series may have further members that aren't given here. A pair of members is compared in the methods that have both. The methods disagree on it if two put it in opposite orders, each by more than any stated margin, and it's otherwise too close to tell if one is within that margin. Signs are counted likewise. A percentage is null where the mean size is within the margin. Agreement between methods doesn't show that they're right.", "quantities": [{"quantity": "the threshold at 0 K of dissociative attachment, with the electron on what is lost, in eV", "methods_and_checks": ["A threshold is the least energy that an electron has to bring for the parts at rest, with no barrier or resonance calculated, and a negative one means that the step gives out energy. Single points in PySCF, in a triple-zeta basis with diffuse functions (quadruple zeta for CCSD(T)), on ωB97X-D3(BJ) structures, with a shared spin–orbit shift and, unless the value is vertical, zero-point energy. A member may never have been made. Each ion has the lowest form that any start reached. Other isomers weren't searched for, and may lie lower. Thresholds of attachment aren't checked against measurements."], "members": [{"member": "e⁻ + SiCpMe → SiCp + CH3⁻ (X = Cp)", "ωB97M-V": 2.96, "PBE0-D3(BJ)": 2.92, "r²SCAN-D4": 2.82, "B2GP-PLYP-D3(BJ)": 2.95, "CCSD(T)": 2.9}, {"member": "e⁻ + SiHMe → SiH + CH3⁻ (X = H)", "ωB97M-V": 3.14, "PBE0-D3(BJ)": 3.12, "r²SCAN-D4": 3.03, "B2GP-PLYP-D3(BJ)": 3.08, "CCSD(T)": 3.05}, {"member": "e⁻ + SiMe2 → SiMe + CH3⁻ (X = Me)", "ωB97M-V": 3.17, "PBE0-D3(BJ)": 3.13, "r²SCAN-D4": 3.04, "B2GP-PLYP-D3(BJ)": 3.11, "CCSD(T)": 3.08}, {"member": "e⁻ + SiMeEt → SiEt + CH3⁻ (X = Et)", "ωB97M-V": 3.18, "PBE0-D3(BJ)": 3.14, "r²SCAN-D4": 3.04, "B2GP-PLYP-D3(BJ)": 3.12, "CCSD(T)": 3.09}, {"member": "e⁻ + SiMe(CF3) → Si(CF3) + CH3⁻ (X = CF3, trifluoromethyl)", "ωB97M-V": 3.31, "PBE0-D3(BJ)": 3.26, "r²SCAN-D4": 3.18, "B2GP-PLYP-D3(BJ)": 3.24, "CCSD(T)": 3.21}, {"member": "e⁻ + SiMe(vinyl) → Si(vinyl) + CH3⁻ (X = vinyl, vinyl)", "ωB97M-V": 3.16, "PBE0-D3(BJ)": 3.11, "r²SCAN-D4": 2.97, "B2GP-PLYP-D3(BJ)": 3.16, "CCSD(T)": 3.1}, {"member": "e⁻ + SiMe(SiH3) → Si(SiH3) + CH3⁻ (X = SiH3, silyl)", "ωB97M-V": 3.07, "PBE0-D3(BJ)": 3.05, "r²SCAN-D4": 2.95, "B2GP-PLYP-D3(BJ)": 3.02, "CCSD(T)": 2.97}, {"member": "e⁻ + SiMeF → SiF + CH3⁻ (X = F)", "ωB97M-V": 3.23, "PBE0-D3(BJ)": 3.2, "r²SCAN-D4": 3.12, "B2GP-PLYP-D3(BJ)": 3.17, "CCSD(T)": 3.15}, {"member": "e⁻ + SiMeCl → SiCl + CH3⁻ (X = Cl)", "ωB97M-V": 3.15, "PBE0-D3(BJ)": 3.11, "r²SCAN-D4": 3.02, "B2GP-PLYP-D3(BJ)": 3.09, "CCSD(T)": 3.05}, {"member": "e⁻ + SiMeBr → SiBr + CH3⁻ (X = Br)", "ωB97M-V": 3.11, "PBE0-D3(BJ)": 3.08, "r²SCAN-D4": 2.98, "B2GP-PLYP-D3(BJ)": 3.05, "CCSD(T)": 3.01}, {"member": "e⁻ + SiMeI → SiI + CH3⁻ (X = I)", "ωB97M-V": 3.05, "PBE0-D3(BJ)": 3.01, "r²SCAN-D4": 2.9, "B2GP-PLYP-D3(BJ)": 2.99, "CCSD(T)": 2.94}, {"member": "e⁻ + SiMe(NCO) → Si(NCO) + CH3⁻ (X = NCO, isocyanato)", "ωB97M-V": 3.13, "PBE0-D3(BJ)": 3.09, "r²SCAN-D4": 2.99, "B2GP-PLYP-D3(BJ)": 3.09, "CCSD(T)": 3.06}, {"member": "e⁻ + SiMe(NH2) → Si(NH2) + CH3⁻ (X = NH2, amido)", "ωB97M-V": 3.12, "PBE0-D3(BJ)": 3.09, "r²SCAN-D4": 2.98, "B2GP-PLYP-D3(BJ)": 3.07, "CCSD(T)": 3.04}, {"member": "e⁻ + SiMe(NHMe) → Si(NHMe) + CH3⁻ (X = NHMe, methylamido)", "ωB97M-V": 3.13, "PBE0-D3(BJ)": 3.09, "r²SCAN-D4": 2.99, "B2GP-PLYP-D3(BJ)": 3.08, "CCSD(T)": 3.04}, {"member": "e⁻ + SiMe(NEt2) → Si(NEt2) + CH3⁻ (X = NEt2, diethylamido)", "ωB97M-V": 3.11, "PBE0-D3(BJ)": 3.05, "r²SCAN-D4": 2.94, "B2GP-PLYP-D3(BJ)": 3.04, "CCSD(T)": 3.02}, {"member": "e⁻ + SiMe(NC4H8) → Si(NC4H8) + CH3⁻ (X = NC4H8, pyrrolidino)", "ωB97M-V": 3.12, "PBE0-D3(BJ)": 3.07, "r²SCAN-D4": 2.97, "B2GP-PLYP-D3(BJ)": 3.05, "CCSD(T)": 3.02}, {"member": "e⁻ + SiMe(OH) → Si(OH) + CH3⁻ (X = OH, hydroxo)", "ωB97M-V": 3.18, "PBE0-D3(BJ)": 3.14, "r²SCAN-D4": 3.06, "B2GP-PLYP-D3(BJ)": 3.12, "CCSD(T)": 3.1}, {"member": "e⁻ + SiMe(OMe) → Si(OMe) + CH3⁻ (X = OMe, methoxo)", "ωB97M-V": 3.18, "PBE0-D3(BJ)": 3.14, "r²SCAN-D4": 3.05, "B2GP-PLYP-D3(BJ)": 3.11, "CCSD(T)": 3.09}, {"member": "e⁻ + SiMe(OEt) → Si(OEt) + CH3⁻ (X = OEt, ethoxo)", "ωB97M-V": 3.16, "PBE0-D3(BJ)": 3.13, "r²SCAN-D4": 3.04, "B2GP-PLYP-D3(BJ)": 3.1, "CCSD(T)": 3.08}, {"member": "e⁻ + SiMe(OSiH3) → Si(OSiH3) + CH3⁻ (X = OSiH3, siloxo)", "ωB97M-V": 3.18, "PBE0-D3(BJ)": 3.14, "r²SCAN-D4": 3.06, "B2GP-PLYP-D3(BJ)": 3.12, "CCSD(T)": 3.1}, {"member": "e⁻ + SiMe(SH) → Si(SH) + CH3⁻ (X = SH, sulfanyl)", "ωB97M-V": 3.09, "PBE0-D3(BJ)": 3.06, "r²SCAN-D4": 2.95, "B2GP-PLYP-D3(BJ)": 3.05, "CCSD(T)": 3.0}], "agreement": {"margin": 0.05, "all methods": {"on_each_member's_sign": {"agree": 21, "disagree": 0}, "on_each_pair's_order": {"agree": 91, "disagree": 2, "too_close_to_tell": 117}}, "PBE0-D3(BJ) against ωB97M-V": {"on_each_member's_sign": {"agree": 21, "disagree": 0}, "on_each_pair's_order": {"agree": 95, "disagree": 0, "too_close_to_tell": 115}, "mean_difference": -0.0381, "mean_absolute_difference_as_percent_of_the_mean_size": 1.2, "mean_absolute_difference_in_changes_between_members_as_percent_of_their_mean_size": 14.4}, "r²SCAN-D4 against ωB97M-V": {"on_each_member's_sign": {"agree": 21, "disagree": 0}, "on_each_pair's_order": {"agree": 100, "disagree": 0, "too_close_to_tell": 110}, "mean_difference": -0.136, "mean_absolute_difference_as_percent_of_the_mean_size": 4.3, "mean_absolute_difference_in_changes_between_members_as_percent_of_their_mean_size": 27.1}, "B2GP-PLYP-D3(BJ) against ωB97M-V": {"on_each_member's_sign": {"agree": 21, "disagree": 0}, "on_each_pair's_order": {"agree": 96, "disagree": 0, "too_close_to_tell": 114}, "mean_difference": -0.0533, "mean_absolute_difference_as_percent_of_the_mean_size": 1.7, "mean_absolute_difference_in_changes_between_members_as_percent_of_their_mean_size": 23.6}, "CCSD(T) against ωB97M-V": {"on_each_member's_sign": {"agree": 21, "disagree": 0}, "on_each_pair's_order": {"agree": 100, "disagree": 0, "too_close_to_tell": 110}, "mean_difference": -0.0871, "mean_absolute_difference_as_percent_of_the_mean_size": 2.8, "mean_absolute_difference_in_changes_between_members_as_percent_of_their_mean_size": 19.6}}}, {"quantity": "the threshold at 0 K of dissociative ionisation, in eV", "methods_and_checks": ["A threshold is the least energy that an electron has to bring for the parts at rest, with no barrier or resonance calculated, and a negative one means that the step gives out energy. Single points in PySCF, in a triple-zeta basis with diffuse functions (quadruple zeta for CCSD(T)), on ωB97X-D3(BJ) structures, with a shared spin–orbit shift and, unless the value is vertical, zero-point energy. A member may never have been made. Each ion has the lowest form that any start reached. Other isomers weren't searched for, and may lie lower. The check that follows covers only the members that are marked as within it. On 16 measured thresholds of dissociative ionisation (of halomethanes, three hydrides and three carbonyls), ωB97M-V is off by a mean of 0.25 eV (2.1%), which passes the limit of 3% that was set beforehand, as do its trends."], "members": [{"member": "e⁻ + SiCpMe → SiCp⁺ (rearranged) + CH3 + 2 e⁻ (X = Cp)", "note": "SiCp⁺ has 2 new Si–C contacts at a bonding distance (2.14 Å). So this value isn't comparable with an intact ion's.", "ωB97M-V": 7.79, "PBE0-D3(BJ)": 7.86, "r²SCAN-D4": 7.79, "B2GP-PLYP-D3(BJ)": 7.84, "CCSD(T)": 7.9}, {"member": "e⁻ + SiHMe → SiH⁺ + CH3 + 2 e⁻ (X = H)", "ωB97M-V": 10.92, "PBE0-D3(BJ)": 11.13, "r²SCAN-D4": 11.11, "B2GP-PLYP-D3(BJ)": 10.9, "CCSD(T)": 11.02}, {"member": "e⁻ + SiMe2 → SiMe⁺ + CH3 + 2 e⁻ (X = Me)", "ωB97M-V": 10.01, "PBE0-D3(BJ)": 10.15, "r²SCAN-D4": 10.08, "B2GP-PLYP-D3(BJ)": 10.01, "CCSD(T)": 10.15}, {"member": "e⁻ + SiMeEt → SiEt⁺ + CH3 + 2 e⁻ (X = Et)", "ωB97M-V": 9.81, "PBE0-D3(BJ)": 9.87, "r²SCAN-D4": 9.78, "B2GP-PLYP-D3(BJ)": 9.84, "CCSD(T)": 9.97}, {"member": "e⁻ + SiMe(CF3) → Si(CF3)⁺ (rearranged) + CH3 + 2 e⁻ (X = CF3, trifluoromethyl)", "note": "Si(CF3)⁺ has 1 stretched or broken C–F bond (2.72 Å) and 1 new Si–F contact at a bonding distance (1.57 Å). So this value isn't comparable with an intact ion's.", "ωB97M-V": 9.73, "PBE0-D3(BJ)": 9.97, "r²SCAN-D4": 9.81, "B2GP-PLYP-D3(BJ)": 9.74, "CCSD(T)": 9.84}, {"member": "e⁻ + SiMe(vinyl) → Si(vinyl)⁺ + CH3 + 2 e⁻ (X = vinyl, vinyl)", "ωB97M-V": 9.79, "PBE0-D3(BJ)": 9.9, "r²SCAN-D4": 9.8, "B2GP-PLYP-D3(BJ)": 9.84, "CCSD(T)": 9.95}, {"member": "e⁻ + SiMe(SiH3) → Si(SiH3)⁺ + CH3 + 2 e⁻ (X = SiH3, silyl)", "ωB97M-V": 10.61, "PBE0-D3(BJ)": 10.74, "r²SCAN-D4": 10.7, "B2GP-PLYP-D3(BJ)": 10.57, "CCSD(T)": 10.67}, {"member": "e⁻ + SiMeF → SiF⁺ + CH3 + 2 e⁻ (X = F)", "ωB97M-V": 10.44, "PBE0-D3(BJ)": 10.65, "r²SCAN-D4": 10.56, "B2GP-PLYP-D3(BJ)": 10.46, "CCSD(T)": 10.56}, {"member": "e⁻ + SiMeCl → SiCl⁺ + CH3 + 2 e⁻ (X = Cl)", "ωB97M-V": 10.32, "PBE0-D3(BJ)": 10.49, "r²SCAN-D4": 10.37, "B2GP-PLYP-D3(BJ)": 10.32, "CCSD(T)": 10.41}, {"member": "e⁻ + SiMeBr → SiBr⁺ + CH3 + 2 e⁻ (X = Br)", "ωB97M-V": 10.27, "PBE0-D3(BJ)": 10.4, "r²SCAN-D4": 10.27, "B2GP-PLYP-D3(BJ)": 10.23, "CCSD(T)": 10.33}, {"member": "e⁻ + SiMeI → SiI⁺ + CH3 + 2 e⁻ (X = I)", "ωB97M-V": 10.19, "PBE0-D3(BJ)": 10.27, "r²SCAN-D4": 10.12, "B2GP-PLYP-D3(BJ)": 10.09, "CCSD(T)": 10.17}, {"member": "e⁻ + SiMe(NCO) → Si(NCO)⁺ + CH3 + 2 e⁻ (X = NCO, isocyanato)", "ωB97M-V": 9.91, "PBE0-D3(BJ)": 10.08, "r²SCAN-D4": 9.97, "B2GP-PLYP-D3(BJ)": 9.91, "CCSD(T)": 10.02}, {"member": "e⁻ + SiMe(NH2) → Si(NH2)⁺ + CH3 + 2 e⁻ (X = NH2, amido)", "ωB97M-V": 9.81, "PBE0-D3(BJ)": 9.98, "r²SCAN-D4": 9.88, "B2GP-PLYP-D3(BJ)": 9.81, "CCSD(T)": 9.92}, {"member": "e⁻ + SiMe(NHMe) → Si(NHMe)⁺ + CH3 + 2 e⁻ (X = NHMe, methylamido)", "ωB97M-V": 9.63, "PBE0-D3(BJ)": 9.78, "r²SCAN-D4": 9.68, "B2GP-PLYP-D3(BJ)": 9.61, "CCSD(T)": 9.72}, {"member": "e⁻ + SiMe(NEt2) → Si(NEt2)⁺ + CH3 + 2 e⁻ (X = NEt2, diethylamido)", "ωB97M-V": 9.05, "PBE0-D3(BJ)": 9.1, "r²SCAN-D4": 9.0, "B2GP-PLYP-D3(BJ)": 9.04, "CCSD(T)": 9.18}, {"member": "e⁻ + SiMe(NC4H8) → Si(NC4H8)⁺ + CH3 + 2 e⁻ (X = NC4H8, pyrrolidino)", "ωB97M-V": 9.26, "PBE0-D3(BJ)": 9.37, "r²SCAN-D4": 9.25, "B2GP-PLYP-D3(BJ)": 9.2, "CCSD(T)": 9.34}, {"member": "e⁻ + SiMe(OH) → Si(OH)⁺ + CH3 + 2 e⁻ (X = OH, hydroxo)", "ωB97M-V": 9.65, "PBE0-D3(BJ)": 9.84, "r²SCAN-D4": 9.74, "B2GP-PLYP-D3(BJ)": 9.66, "CCSD(T)": 9.78}, {"member": "e⁻ + SiMe(OMe) → Si(OMe)⁺ + CH3 + 2 e⁻ (X = OMe, methoxo)", "ωB97M-V": 9.25, "PBE0-D3(BJ)": 9.42, "r²SCAN-D4": 9.29, "B2GP-PLYP-D3(BJ)": 9.21, "CCSD(T)": 9.35}, {"member": "e⁻ + SiMe(OEt) → Si(OEt)⁺ + CH3 + 2 e⁻ (X = OEt, ethoxo)", "ωB97M-V": 9.13, "PBE0-D3(BJ)": 9.28, "r²SCAN-D4": 9.15, "B2GP-PLYP-D3(BJ)": 9.08, "CCSD(T)": 9.23}, {"member": "e⁻ + SiMe(OSiH3) → Si(OSiH3)⁺ + CH3 + 2 e⁻ (X = OSiH3, siloxo)", "ωB97M-V": 9.28, "PBE0-D3(BJ)": 9.44, "r²SCAN-D4": 9.35, "B2GP-PLYP-D3(BJ)": 9.25, "CCSD(T)": 9.38}], "agreement": {"margin": 0.05, "all methods": {"on_each_member's_sign": {"agree": 20, "disagree": 0}, "on_each_pair's_order": {"agree": 175, "disagree": 2, "too_close_to_tell": 13}}, "PBE0-D3(BJ) against ωB97M-V": {"on_each_member's_sign": {"agree": 20, "disagree": 0}, "on_each_pair's_order": {"agree": 178, "disagree": 2, "too_close_to_tell": 10}, "mean_difference": 0.143, "mean_absolute_difference_as_percent_of_the_mean_size": 1.5, "mean_absolute_difference_in_changes_between_members_as_percent_of_their_mean_size": 8.0}, "r²SCAN-D4 against ωB97M-V": {"on_each_member's_sign": {"agree": 20, "disagree": 0}, "on_each_pair's_order": {"agree": 178, "disagree": 0, "too_close_to_tell": 12}, "mean_difference": 0.0425, "mean_absolute_difference_as_percent_of_the_mean_size": 0.6, "mean_absolute_difference_in_changes_between_members_as_percent_of_their_mean_size": 9.2}, "B2GP-PLYP-D3(BJ) against ωB97M-V": {"on_each_member's_sign": {"agree": 20, "disagree": 0}, "on_each_pair's_order": {"agree": 181, "disagree": 0, "too_close_to_tell": 9}, "mean_difference": -0.012, "mean_absolute_difference_as_percent_of_the_mean_size": 0.3, "mean_absolute_difference_in_changes_between_members_as_percent_of_their_mean_size": 5.6}, "CCSD(T) against ωB97M-V": {"on_each_member's_sign": {"agree": 20, "disagree": 0}, "on_each_pair's_order": {"agree": 179, "disagree": 0, "too_close_to_tell": 11}, "mean_difference": 0.102, "mean_absolute_difference_as_percent_of_the_mean_size": 1.1, "mean_absolute_difference_in_changes_between_members_as_percent_of_their_mean_size": 5.5}}}, {"quantity": "the threshold at 0 K of dissociative attachment, with the electron on what remains, in eV", "methods_and_checks": ["A threshold is the least energy that an electron has to bring for the parts at rest, with no barrier or resonance calculated, and a negative one means that the step gives out energy. Single points in PySCF, in a triple-zeta basis with diffuse functions (quadruple zeta for CCSD(T)), on ωB97X-D3(BJ) structures, with a shared spin–orbit shift and, unless the value is vertical, zero-point energy. A member may never have been made. Each ion has the lowest form that any start reached. Other isomers weren't searched for, and may lie lower. Thresholds of attachment aren't checked against measurements."], "members": [{"note": "The methods disagree on the spin of SiCp⁻: the triplet is lower in r²SCAN-D4, by up to 0.04 eV. The relaxed SiCp⁻ is taken as the singlet in every method.", "ωB97M-V": 2.35, "PBE0-D3(BJ)": 2.24, "r²SCAN-D4": 2.08, "B2GP-PLYP-D3(BJ)": 2.31, "CCSD(T)": 2.19}, {"ωB97M-V": 2.07, "PBE0-D3(BJ)": 1.7, "r²SCAN-D4": 1.44, "B2GP-PLYP-D3(BJ)": 1.89, "CCSD(T)": 1.86}, {"ωB97M-V": 2.52, "PBE0-D3(BJ)": 2.16, "r²SCAN-D4": 1.91, "B2GP-PLYP-D3(BJ)": 2.31, "CCSD(T)": 2.3}, {"ωB97M-V": 2.47, "PBE0-D3(BJ)": 2.1, "r²SCAN-D4": 1.85, "B2GP-PLYP-D3(BJ)": 2.26, "CCSD(T)": 2.24}, {"ωB97M-V": 1.6, "PBE0-D3(BJ)": 1.24, "r²SCAN-D4": 0.99, "B2GP-PLYP-D3(BJ)": 1.37, "CCSD(T)": 1.37}, {"ωB97M-V": 2.24, "PBE0-D3(BJ)": 1.86, "r²SCAN-D4": 1.57, "B2GP-PLYP-D3(BJ)": 2.07, "CCSD(T)": 2.04}, {"ωB97M-V": 1.47, "PBE0-D3(BJ)": 1.13, "r²SCAN-D4": 0.86, "B2GP-PLYP-D3(BJ)": 1.3, "CCSD(T)": 1.27}, {"ωB97M-V": 2.54, "PBE0-D3(BJ)": 2.18, "r²SCAN-D4": 1.97, "B2GP-PLYP-D3(BJ)": 2.35, "CCSD(T)": 2.37}, {"ωB97M-V": 2.09, "PBE0-D3(BJ)": 1.74, "r²SCAN-D4": 1.52, "B2GP-PLYP-D3(BJ)": 1.88, "CCSD(T)": 1.88}, {"ωB97M-V": 1.93, "PBE0-D3(BJ)": 1.59, "r²SCAN-D4": 1.37, "B2GP-PLYP-D3(BJ)": 1.71, "CCSD(T)": 1.71}, {"ωB97M-V": 1.69, "PBE0-D3(BJ)": 1.37, "r²SCAN-D4": 1.15, "B2GP-PLYP-D3(BJ)": 1.5, "CCSD(T)": 1.48}, {"ωB97M-V": 2.03, "PBE0-D3(BJ)": 1.68, "r²SCAN-D4": 1.47, "B2GP-PLYP-D3(BJ)": 1.82, "CCSD(T)": 1.82}, {"note": "The singlet of Si(NH2)⁻ lies too close to its triplet to be sure of its spin.", "ωB97M-V": 3.25, "PBE0-D3(BJ)": 2.91, "r²SCAN-D4": 2.69, "B2GP-PLYP-D3(BJ)": 3.07, "CCSD(T)": 3.06}, {"note": "The methods disagree on the spin of Si(NHMe)⁻: the singlet is lower in ωB97M-V, by up to 0.05 eV. The relaxed Si(NHMe)⁻ is taken as the triplet in every method.", "ωB97M-V": 3.23, "PBE0-D3(BJ)": 2.88, "r²SCAN-D4": 2.66, "B2GP-PLYP-D3(BJ)": 3.05, "CCSD(T)": 3.04}, {"note": "The singlet of Si(NEt2)⁻ lies too close to its triplet to be sure of its spin.", "ωB97M-V": 3.09, "PBE0-D3(BJ)": 2.73, "r²SCAN-D4": 2.51, "B2GP-PLYP-D3(BJ)": 2.91, "CCSD(T)": 2.92}, {"note": "The singlet of Si(NC4H8)⁻ lies too close to its triplet to be sure of its spin.", "ωB97M-V": 3.09, "PBE0-D3(BJ)": 2.73, "r²SCAN-D4": 2.5, "B2GP-PLYP-D3(BJ)": 2.89, "CCSD(T)": 2.89}, {"ωB97M-V": 2.92, "PBE0-D3(BJ)": 2.56, "r²SCAN-D4": 2.35, "B2GP-PLYP-D3(BJ)": 2.73, "CCSD(T)": 2.74}, {"ωB97M-V": 2.87, "PBE0-D3(BJ)": 2.5, "r²SCAN-D4": 2.28, "B2GP-PLYP-D3(BJ)": 2.68, "CCSD(T)": 2.68}, {"ωB97M-V": 2.87, "PBE0-D3(BJ)": 2.51, "r²SCAN-D4": 2.29, "B2GP-PLYP-D3(BJ)": 2.68, "CCSD(T)": 2.69}, {"ωB97M-V": 2.57, "PBE0-D3(BJ)": 2.2, "r²SCAN-D4": 1.97, "B2GP-PLYP-D3(BJ)": 2.39, "CCSD(T)": 2.38}]}]}